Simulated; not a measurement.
{"property": "binding energies and charge levels of a defect pair", "host": "monoclinic HfO₂", "formula": "HfO2", "space_group": "P2_1/c", "defect": "Si on a site of Hf next to an interstitial N", "symbol": "Si_Hf–N_i", "method": "The defects' values and the gaps are calculated by DFT, and not measured. The main ones are the hybrid HSE06's, with PBE0's and r²SCAN's beside them where those were obtained. The program is the DFT code, a plane-wave PAW code, at 420 eV, with one mean-value k-point in each supercell. In every functional the cell is held at r²SCAN's lattice, and the host's sites and the distances between them are r²SCAN's. At each charge r²SCAN relaxed many starts in the small cell (sites, bonds made or broken, spins and random moves), and the best of those in the main cell. HSE06 then relaxed the best few at the charges that might be stable, with further starts where a carrier might settle on one atom. PBE0, whose gap is wider, relaxed HSE06's lowest states again. Charged cells have Kumagai and Oba's correction (Phys. Rev. B 89, 195205), by our own code, with the static permittivity. Band edges are the perfect crystal's in the same functional, a hybrid's from a coarse mesh plus r²SCAN's change to a fine one, and they aren't shifted to the measured gap. As a check of the size, r²SCAN's lowest structures were relaxed again in the large cell. There is no spin–orbit coupling, dispersion term or vibrational energy. Each run's spin is collinear and fixed. Open shells with no net spin were tried only on dangling bonds in a covalent crystal, or where some moments had turned over by themselves. Holes on separate anions were mostly tried only with parallel spins, so their net spin is undecided.", "known_error": "Against 60 measured levels of pairs, most of them in Si and none a deep one in an oxide, this method's HSE06 missed by 0.09 eV on average and by at most 0.42, so close levels or spins may be in the wrong order, and 14 of the 60 came out metastable or at or beyond a band's edge. Against 18 measured binding energies HSE06 missed by 0.21 eV on average and by at most 0.74, nearly always binding too strongly. Other functionals' values weren't checked against measurements. Levels in wide-gap oxides and nitrides are probably less sure, since they move with the share of exact exchange. The large cell moved about 95% of r²SCAN's levels and bindings by 0.09 eV or less, though it tends to move a layered host's further. Searching 61 defects again, with three times the random moves, found a lower state in HSE06 for 5 of them, by 0.2 to 0.5 eV, and at 7 of 183 stable charges.", "definitions": "The two parts are nearest neighbours of their kinds of site, and an interstitial lies beside its partner or on an atom beside it. A binding energy is the separate parts' energy less the pair's, so it's positive where they attract. At a fixed charge the parts share it in the cheapest way that their counted states allow, which may leave a hole (h⁺) or an electron (e⁻) to the crystal. At a given Fermi level each has its own stable charge, and electrons come and go at that level. A neutral defect is the lowest of its neutral state and its charged ones with their carriers given to the crystal, at the band's edge or self-trapped. Each charge has the lowest sites, shape and spin that were found for it, so a level may join states on unlike sites. Levels are thermodynamic. Stable charges, structures and unlabelled values are HSE06's. A level at or just beyond an edge is of a localised state, and may lie inside the real gap, above all where HSE06's is too narrow. Another functional's values are for the same charges, from its own valence band, and may lie outside its own gap. They're left out where no such state was obtained in it, or its lowest isn't counted. A state isn't counted if a carrier has over 30% of its weight spread on the far half of the atoms, so shallow, hydrogen-like levels are missing, and such a donor or acceptor shows as charged across the gap. Nor is one in which the host breaks down at an extreme charge, by joining its anions with more holes than the parts bring or by further atoms leaving their sites, though most that have a milder charge's shape do count, as do most pairs with v_O at +2. Such states weren't searched in full. A state's energy is its cell's less the perfect cell's, with its electrons exchanged at the valence band's top and no reservoir for its atoms. Its nearest atoms are in Å from its middle. An atom's moment is the spin in its share of the cell, which can be a neighbour's dangling bond's. A small v is a vacancy.", "notes_with_values_in_HSE06_unless_they_name_another_method": ["Some of these results are doubtful; see the notes after them."], "band_gap_eV": {"HSE06": 5.69, "PBE0": 6.45, "r2SCAN": 4.59}, "binding_energies": {"at_fixed_charge": [{"reaction": "Si_Hf(+1) + N_i(+3) + h⁺ → Si_Hf–N_i(+5)", "binding_eV": {"HSE06": 2.68}}, {"reaction": "Si_Hf(0) + N_i(+3) → Si_Hf–N_i(+3)", "binding_eV": {"HSE06": 2.65, "PBE0": 2.66, "r2SCAN": 2.31, "r2SCAN_in_the_large_cell": 2.28}}, {"reaction": "Si_Hf(0) + N_i(+2) → Si_Hf–N_i(+2)", "binding_eV": {"HSE06": 2.01, "PBE0": 2.0, "r2SCAN": 1.83, "r2SCAN_in_the_large_cell": 1.82}}, {"reaction": "Si_Hf(0) + N_i(+1) → Si_Hf–N_i(+1)", "binding_eV": {"HSE06": 1.65, "PBE0": 1.65, "r2SCAN": 1.52, "r2SCAN_in_the_large_cell": 1.48}}, {"reaction": "Si_Hf(0) + N_i(-1) → Si_Hf–N_i(-1)", "binding_eV": {"HSE06": 1.45, "PBE0": 1.45, "r2SCAN": 1.38, "r2SCAN_in_the_large_cell": 1.31}}, {"reaction": "Si_Hf(0) + N_i(-3) → Si_Hf–N_i(-3)", "binding_eV": {"HSE06": 1.67, "PBE0": 1.67, "r2SCAN": 1.63, "r2SCAN_in_the_large_cell": 1.64}}], "by_fermi_level_in_HSE06": [{"fermi_level": "the host's own trapped hole's", "reaction": "Si_Hf(+1) + N_i(+3) → Si_Hf–N_i(+5) + e⁻", "binding_eV": {"HSE06": 2.68}}, {"fermi_level": "mid-gap", "reaction": "Si_Hf(0) + N_i(-1) → Si_Hf–N_i(-1)", "binding_eV": {"HSE06": 1.45}}, {"fermi_level": "the conduction band's bottom", "reaction": "Si_Hf(-2) + N_i(-3) → Si_Hf–N_i(-3) + 2 e⁻", "binding_eV": {"HSE06": -0.01}}], "between_neutral_defects_in_HSE06": {"binding_eV": {"HSE06": 1.37}, "with_their_carriers_in_the_crystal": []}}, "stable_charges_in_HSE06": [5, 3, 2, 1, -1, -3], "charge_transition_levels": [{"transition": "(+5/+3)", "above_valence_band_eV": {"HSE06": 0.42, "PBE0": 0.79, "r2SCAN": -0.32, "r2SCAN_in_the_large_cell": -0.32}, "below_conduction_band_in_HSE06_eV": 5.27}, {"transition": "(+3/+2)", "above_valence_band_eV": {"HSE06": 1.58, "PBE0": 1.96, "r2SCAN": 0.72, "r2SCAN_in_the_large_cell": 0.71}, "below_conduction_band_in_HSE06_eV": 4.11}, {"transition": "(+2/+1)", "above_valence_band_eV": {"HSE06": 2.36, "PBE0": 2.73, "r2SCAN": 1.5, "r2SCAN_in_the_large_cell": 1.52}, "below_conduction_band_in_HSE06_eV": 3.33}, {"transition": "(+1/-1)", "above_valence_band_eV": {"HSE06": 2.64, "PBE0": 3.03, "r2SCAN": 1.82, "r2SCAN_in_the_large_cell": 1.84}, "below_conduction_band_in_HSE06_eV": 3.05}, {"transition": "(-1/-3)", "above_valence_band_eV": {"HSE06": 3.65, "PBE0": 4.04, "r2SCAN": 2.79, "r2SCAN_in_the_large_cell": 2.75}, "below_conduction_band_in_HSE06_eV": 2.04}], "levels_of_metastable_charges_between": [{"transition": "(+5/+4)", "above_valence_band_eV": {"HSE06": 0.73, "r2SCAN": -0.03}, "below_conduction_band_in_HSE06_eV": 4.95}, {"transition": "(+4/+3)", "above_valence_band_eV": {"HSE06": 0.1, "r2SCAN": -0.6}, "below_conduction_band_in_HSE06_eV": 5.59}, {"transition": "(+1/0)", "above_valence_band_eV": {"HSE06": 2.79, "r2SCAN": 1.94}, "below_conduction_band_in_HSE06_eV": 2.9}, {"transition": "(0/-1)", "above_valence_band_eV": {"HSE06": 2.49, "r2SCAN": 1.7}, "below_conduction_band_in_HSE06_eV": 3.2}, {"transition": "(-1/-2)", "above_valence_band_eV": {"HSE06": 4.97, "r2SCAN": 3.95}, "below_conduction_band_in_HSE06_eV": 0.72}, {"transition": "(-2/-3)", "above_valence_band_eV": {"HSE06": 2.33, "r2SCAN": 1.64}, "below_conduction_band_in_HSE06_eV": 3.36}], "parts_alone": {"Si_Hf": {"stable_charges_in_HSE06": [1, 0, -1, -2], "charge_transition_levels": [{"transition": "(+1/0)", "above_valence_band_eV": {"HSE06": 0.7, "PBE0": 1.07, "r2SCAN": 0.11, "r2SCAN_in_the_large_cell": 0.09}, "below_conduction_band_in_HSE06_eV": 4.99}, {"transition": "(0/-1)", "above_valence_band_eV": {"HSE06": 4.7, "PBE0": 5.1, "r2SCAN": 3.89, "r2SCAN_in_the_large_cell": 3.93}, "below_conduction_band_in_HSE06_eV": 0.98}, {"transition": "(-1/-2)", "above_valence_band_eV": {"HSE06": 4.99, "PBE0": 5.39, "r2SCAN": 4.33, "r2SCAN_in_the_large_cell": 4.33}, "below_conduction_band_in_HSE06_eV": 0.69}]}, "N_i": {"stable_charges_in_HSE06": [3, 2, 1, 0, -1, -3], "charge_transition_levels": [{"transition": "(+3/+2)", "above_valence_band_eV": {"HSE06": 0.93, "PBE0": 1.31, "r2SCAN": 0.24, "r2SCAN_in_the_large_cell": 0.25}, "below_conduction_band_in_HSE06_eV": 4.75}, {"transition": "(+2/+1)", "above_valence_band_eV": {"HSE06": 2.0, "PBE0": 2.38, "r2SCAN": 1.19, "r2SCAN_in_the_large_cell": 1.19}, "below_conduction_band_in_HSE06_eV": 3.69}, {"transition": "(+1/0)", "above_valence_band_eV": {"HSE06": 2.51, "PBE0": 2.89, "r2SCAN": 1.64, "r2SCAN_in_the_large_cell": 1.66}, "below_conduction_band_in_HSE06_eV": 3.18}, {"transition": "(0/-1)", "above_valence_band_eV": {"HSE06": 2.57, "PBE0": 2.96, "r2SCAN": 1.85, "r2SCAN_in_the_large_cell": 1.84}, "below_conduction_band_in_HSE06_eV": 3.12}, {"transition": "(-1/-3)", "above_valence_band_eV": {"HSE06": 3.76, "PBE0": 4.15, "r2SCAN": 2.92, "r2SCAN_in_the_large_cell": 2.92}, "below_conduction_band_in_HSE06_eV": 1.93}], "levels_of_metastable_charges_between": [{"transition": "(-1/-2)", "above_valence_band_eV": {"HSE06": 4.48, "r2SCAN": 3.51}, "below_conduction_band_in_HSE06_eV": 1.21}, {"transition": "(-2/-3)", "above_valence_band_eV": {"HSE06": 3.04, "r2SCAN": 2.33}, "below_conduction_band_in_HSE06_eV": 2.65}]}}, "states": [{"method": "HSE06", "charge": 5, "stable_for_fermi_levels_eV": [0.0, 0.42], "net_spin_μB": 0, "structure": "One Si lies between the sites, with 5 O at 1.70 to 1.81 Å and 2 Hf at 2.72 to 2.79 Å. One N lies between the sites, with 3 O at 1.21 to 1.26 Å and 1 Hf at 2.66 Å. A 7-fold site of Hf is empty, 1.50 Å from the Si and 1.37 Å from the N. Those two atoms are 2.83 Å apart. Of the host's other atoms, these have drawn apart: Hf–O from 2.04 to 2.71 Å.", "energy_eV": {"HSE06": 14702.195}, "of_which_Kumagai_Oba_correction_eV": 1.504, "nearest_atoms": ["Si -1.38 -0.34 -0.26", "N 1.28 0.45 0.34", "O 1.68 -0.66 0.05", "O 1.16 1.37 -0.47", "O 1.05 0.67 1.56", "O -1.45 0.93 0.87", "O -0.74 -1.47 -1.37", "O -2.99 -0.90 -0.11", "O -1.22 0.83 -1.56", "O -1.06 -1.52 1.07", "O 3.62 1.02 0.90", "Hf 2.79 -0.61 2.26", "Hf -2.17 -2.92 -0.59", "Hf -2.59 -0.52 2.24", "Hf -1.75 -0.60 -3.18", "Hf 3.19 2.58 -0.50"]}, {"method": "HSE06", "charge": 4, "stable_for_fermi_levels_eV": null, "net_spin_μB": 1, "structure": "One Si lies between the sites, with 5 O at 1.71 to 1.79 Å and 2 Hf at 2.74 to 2.80 Å. One N lies between the sites, with 3 O at 1.29 to 1.34 Å and 1 Hf at 2.70 Å. A 7-fold site of Hf is empty, 1.41 Å from the Si and 1.13 Å from the N. Those two atoms are 2.52 Å apart. Its largest moments, in μB, are 0.40 on N, 0.23 on O, 0.13 on O and 0.13 on O.", "energy_eV": {"HSE06": 14702.93}, "of_which_Kumagai_Oba_correction_eV": 0.808}, {"method": "HSE06", "charge": 3, "stable_for_fermi_levels_eV": [0.42, 1.58], "net_spin_μB": 0, "structure": "One Si lies 0.88 Å from a 7-fold site of Hf, with 4 O at 1.69 to 1.78 Å and 1 N at 1.87 Å. One N lies between the sites, with 3 O at 1.35 to 1.40 Å, 1 Si at 1.87 Å and 1 Hf at 2.75 Å. Those two atoms are 1.87 Å apart.", "energy_eV": {"HSE06": 14703.03}, "of_which_Kumagai_Oba_correction_eV": 0.38, "nearest_atoms": ["Si -0.88 -0.26 -0.18", "N 0.88 0.26 0.18", "O 1.27 1.25 -0.65", "O 1.78 -0.78 0.19", "O 0.93 0.73 1.50", "O -0.80 -1.47 -1.36", "O -1.58 0.92 0.85", "O -1.06 -1.48 1.06", "O -1.16 0.85 -1.54", "O -3.36 -1.14 0.19", "Hf 2.59 -0.53 2.19", "Hf -2.33 -2.78 -0.51", "O 3.61 1.05 0.95"], "next_state_found": {"method": "HSE06", "higher_by_eV": {"HSE06": 0.29}, "net_spin_μB": 0, "structure": "One Si lies between the sites, with 4 O at 1.62 to 1.72 Å. One N lies 0.96 Å from a 7-fold site of Hf, with 2 O at 1.24 to 1.26 Å and 1 Hf at 2.82 Å. Those two atoms are 2.25 Å apart."}}, {"method": "HSE06", "charge": 2, "stable_for_fermi_levels_eV": [1.58, 2.36], "net_spin_μB": 1, "structure": "One Si lies 0.79 Å from a 7-fold site of Hf, with 4 O at 1.63 to 1.84 Å and 1 N at 1.77 Å. One N lies between the sites, with 2 O at 1.29 to 1.31 Å and 1 Si at 1.77 Å. Those two atoms are 1.77 Å apart. Its largest moments, in μB, are 0.57 on N, 0.21 on O and 0.13 on O.", "energy_eV": {"HSE06": 14704.608}, "of_which_Kumagai_Oba_correction_eV": 0.097, "nearest_atoms": ["Si -0.23 -0.83 0.22", "N 0.23 0.83 -0.22", "O 1.30 1.29 0.34", "O -0.49 1.59 -1.00", "O 0.93 -1.74 -0.49", "O -1.64 -1.25 1.03", "O 0.56 -0.78 1.77", "O -1.17 -1.00 -1.36", "O -1.43 1.64 1.46", "O 2.00 1.91 -2.18", "Hf -0.61 -2.28 2.80"], "next_state_found": {"method": "HSE06", "higher_by_eV": {"HSE06": 0.29}, "net_spin_μB": 1, "structure": "One Si lies 0.95 Å from a 7-fold site of Hf, with 3 O at 1.60 to 1.62 Å and 1 N at 1.80 Å. One N lies 0.99 Å from a 7-fold site of Hf, with 2 O at 1.29 to 1.33 Å and 1 Si at 1.80 Å. Those two atoms are 1.80 Å apart. Its largest moments, in μB, are 0.56 on N and 0.23 on O."}}, {"method": "HSE06", "charge": 1, "stable_for_fermi_levels_eV": [2.36, 2.64], "net_spin_μB": 0, "structure": "One Si lies 0.80 Å from a 7-fold site of Hf, with 3 O at 1.61 to 1.65 Å and 1 N at 1.79 Å. One N lies between the sites, with 2 O at 1.39 to 1.45 Å, 1 Si at 1.79 Å and 1 Hf at 2.80 Å. Those two atoms are 1.79 Å apart.", "energy_eV": {"HSE06": 14706.967}, "of_which_Kumagai_Oba_correction_eV": -0.046, "nearest_atoms": ["Si -0.10 -0.88 -0.10", "N 0.10 0.88 0.10", "O 1.05 1.30 -0.84", "O 0.66 0.83 1.43", "O 1.42 -1.32 0.19", "O -0.76 -1.51 -1.45", "O -1.12 -1.52 1.03", "O -2.13 1.20 1.12", "O -1.43 1.06 -1.93", "Hf -0.74 2.11 2.47", "Hf -2.35 2.41 -0.54"], "next_state_found": {"method": "HSE06", "higher_by_eV": {"HSE06": 0.14}, "net_spin_μB": 0, "structure": "One Si lies 0.62 Å from a 7-fold site of Hf, with 4 O at 1.64 to 1.84 Å and 1 N at 1.84 Å. One N lies between the sites, with 2 O at 1.39 to 1.45 Å, 1 Si at 1.84 Å and 2 Hf at 2.45 to 2.68 Å. Those two atoms are 1.84 Å apart."}}, {"method": "HSE06", "charge": 0, "stable_for_fermi_levels_eV": null, "net_spin_μB": 1, "structure": "One Si lies 0.49 Å from a 7-fold site of Hf, with 4 O at 1.68 to 1.85 Å and 1 N at 1.87 Å. One N lies 0.89 Å from a 4-fold site of O, with 1 O at 1.32 Å, 1 Si at 1.87 Å and 2 Hf at 2.31 to 2.77 Å. Those two atoms are 1.87 Å apart. Of the host's other atoms, these have drawn apart: Hf–O from 2.25 to 2.96 Å. Its largest moments, in μB, are 0.71 on N and 0.19 on O.", "energy_eV": {"HSE06": 14709.755}, "of_which_Kumagai_Oba_correction_eV": 0}, {"method": "HSE06", "charge": -1, "stable_for_fermi_levels_eV": [2.64, 3.65], "net_spin_μB": 0, "structure": "One Si lies 0.58 Å from a 7-fold site of Hf, with 3 O at 1.64 to 1.69 Å and 1 N at 1.76 Å. One N lies 0.88 Å from a 4-fold site of O, with 1 O at 1.43 Å, 1 Si at 1.76 Å and 2 Hf at 2.23 to 2.57 Å. Those two atoms are 1.76 Å apart. Of the host's other atoms, these have drawn apart: Hf–O from 2.25 to 2.97 Å.", "energy_eV": {"HSE06": 14712.241}, "of_which_Kumagai_Oba_correction_eV": 0.23, "nearest_atoms": ["Si 0.58 -0.37 0.55", "N -0.58 0.37 -0.55", "O -0.31 1.77 -0.49", "O 1.15 -1.73 -0.19", "O 1.78 0.74 0.75", "O 0.68 -0.87 2.16", "Hf -1.74 0.01 -2.41", "O -1.32 -1.72 -1.34", "Hf -2.19 2.23 0.20", "O -1.24 1.36 1.91", "O -1.73 -1.53 1.63", "O -2.84 1.61 -1.71", "Hf 2.50 0.17 2.74", "O -0.21 1.26 -3.38"], "next_state_found": {"method": "HSE06", "higher_by_eV": {"HSE06": 0.17}, "net_spin_μB": 0, "structure": "One Si lies 0.38 Å from a 7-fold site of Hf, with 4 O at 1.70 to 1.96 Å and 1 N at 1.81 Å. One N lies 0.85 Å from a 4-fold site of O, with 1 O at 1.42 Å, 1 Si at 1.81 Å and 2 Hf at 2.20 to 2.45 Å. Those two atoms are 1.81 Å apart. Of the host's other atoms, these have drawn apart: Hf–O from 2.25 to 2.97 Å."}}, {"method": "HSE06", "charge": -2, "stable_for_fermi_levels_eV": null, "net_spin_μB": 1, "structure": "One N lies between the sites, with 3 Hf at 2.14 to 2.20 Å and 6 O at 2.25 to 2.69 Å. One Si lies between the sites, with 4 O at 1.62 to 1.66 Å. A 7-fold site of Hf is empty, 5.15 Å from the N and 1.22 Å from the Si. Those two atoms are 3.97 Å apart. Its largest moments, in μB, are 0.77 on N and 0.14 on O.", "energy_eV": {"HSE06": 14717.211}, "of_which_Kumagai_Oba_correction_eV": 0.608}, {"method": "HSE06", "charge": -3, "stable_for_fermi_levels_eV": [3.65, 5.69], "net_spin_μB": 0, "structure": "One O lies between the sites, with 3 Hf at 2.06 to 2.14 Å, 1 N at 2.34 Å and 5 O at 2.39 to 2.67 Å. One N lies 0.88 Å from a 3-fold site of O, with 1 Si at 1.67 Å, 3 Hf at 2.07 to 2.17 Å and 6 O at 2.34 to 2.65 Å. One Si lies between the sites, with 3 O at 1.63 to 1.68 Å and 1 N at 1.67 Å. A 7-fold site of Hf is empty, 5.17 Å from the O, 2.92 Å from the N and 1.26 Å from the Si.", "energy_eV": {"HSE06": 14719.539}, "of_which_Kumagai_Oba_correction_eV": 1.159, "nearest_atoms": ["O -1.28 -1.43 2.12", "N -0.55 -0.23 0.24", "Si 0.48 0.58 -0.80", "O -0.15 -0.12 -2.13", "O 0.23 2.22 -0.76", "O 1.94 -0.09 -0.30", "Hf 0.52 -1.84 1.19", "Hf -1.90 0.55 1.61", "Hf -2.30 -1.53 3.99", "Hf -1.62 -1.48 -1.17", "O -1.40 0.33 3.72", "O 3.08 2.31 -2.69", "O 0.57 1.82 -3.72", "O 2.58 -0.61 -2.87", "O -3.13 -3.06 2.66", "O -0.16 -3.68 1.73", "O 2.64 2.32 0.29", "O -3.65 -0.45 2.49", "O 0.04 -2.61 -0.74", "O -3.16 -0.47 -0.14", "O -0.26 1.81 1.92", "O -0.63 -2.65 4.40", "O -2.61 -3.05 0.05"]}, {"method": "HSE06", "charge": -4, "stable_for_fermi_levels_eV": null, "net_spin_μB": 1, "structure": "One O lies between the sites, with 3 Hf at 2.07 to 2.13 Å, 1 N at 2.35 Å and 5 O at 2.39 to 2.67 Å. One N lies 0.89 Å from a 3-fold site of O, with 1 Si at 1.67 Å, 3 Hf at 2.07 to 2.18 Å and 5 O at 2.35 to 2.64 Å. One Si lies between the sites, with 3 O at 1.63 to 1.69 Å and 1 N at 1.67 Å. A 7-fold site of Hf is empty, 5.18 Å from the O, 2.91 Å from the N and 1.25 Å from the Si. Its largest moments, in μB, are 0.31 on Hf and 0.27 on Hf.", "energy_eV": {"HSE06": 14725.589}, "of_which_Kumagai_Oba_correction_eV": 1.825}], "search": {"charges_tried": [-5, -4, -3, -2, -1, 0, 1, 2, 3, 4, 5, 6, 7], "r2SCAN_relaxations_in_the_small_cell": 909, "r2SCAN_relaxations_in_the_main_cell": 81, "HSE06_relaxations": 40}, "host_crystal": {"lattice": "relaxed in r²SCAN", "primitive_cell_Å": ["5.1140 0.0000 -0.0063", "0.0000 5.1815 0.0000", "-0.8642 0.0000 5.2243"], "atoms_Å": ["Hf 0.8923 0.2168 1.5230", "Hf 3.3574 4.9648 3.6950", "Hf 3.7896 2.8075 1.0828", "Hf 0.4602 2.3740 4.1351", "O -0.1845 3.8465 2.7241", "O 4.4343 1.3350 2.4938", "O 4.0022 1.2557 5.1060", "O 0.2476 3.9258 0.1120", "O 1.6318 0.8613 3.4243", "O 2.6180 4.3202 1.7937", "O 2.1859 3.4521 4.4058", "O 2.0639 1.7294 0.8121"], "static_permittivity_in_r2SCAN_xx_yy_zz": [19.8, 18.3, 15.0], "supercells": {"small": {"atoms": 96, "nearest_image_Å": 10.6}, "main": {"atoms": 144, "nearest_image_Å": 12.4, "matrix": [[-1, 2, -1], [1, 2, 1], [2, -1, -1]], "k_point": [0.23, -0.23, -0.208]}, "large": {"atoms": 288, "nearest_image_Å": 15.9}}}, "notes_on_the_results": {"notes_with_values_in_HSE06_unless_they_name_another_method": ["Si_Hf–N_i(-3) has more of the host's atoms off their sites than at -1, so its further carriers may be held by the rearranged host as much as by the defect.", "Si_Hf(-2) has more electrons than such parts usually hold, near the conduction band, so some may be the host's own.", "N_i(-3) is metastable: in r²SCAN the same atoms are 0.70 eV lower as another defect, which isn't counted and wasn't itself searched. There: One O lies between the sites, with 3 Hf at 2.05 to 2.20 Å and 5 O at 2.36 to 2.62 Å. One N lies on a 4-fold site of O, with 4 Hf at 2.08 to 2.23 Å and 2 O at 2.63 to 2.70 Å. Those two atoms are 3.03 Å apart. Of the host's other atoms, these have drawn together: O–Hf from 3.73 to 2.62 Å.", "N_i(-3) has more of the host's atoms off their sites than at -1, so its further carriers may be held by the rearranged host as much as by the defect.", "In r²SCAN, at some Fermi levels, the atoms of N_i are lower as another defect of charge -3, which isn't counted. There: One O lies between the sites, with 3 Hf at 2.05 to 2.20 Å and 5 O at 2.36 to 2.62 Å. One N lies on a 4-fold site of O, with 4 Hf at 2.08 to 2.23 Å and 2 O at 2.63 to 2.70 Å. Those two atoms are 3.03 Å apart. Of the host's other atoms, these have drawn together: O–Hf from 3.73 to 2.62 Å.", "In HSE06 the host traps a hole by itself, 0.10 eV from the band's edge, so a further one that a defect holds no more than 0.05 eV deeper isn't counted."]}, "run_times": ["search of many r²SCAN relaxations, four at a time, in the small cell, 17 runs (96 to 97 atoms): 2,207 to 7,806 s each on 16 vCPUs (AMD EPYC).", "r²SCAN relaxation, in the main cell, 82 runs: 79 to 556 s each on 8 vCPUs (AMD EPYC, Intel Xeon).", "HSE06 band edges, in the primitive cell (12 atoms): 17 s on 32 vCPUs (AMD EPYC).", "r²SCAN band edges, in the primitive cell, 2 runs (12 atoms): 8 to 42 s each on 32 vCPUs (AMD EPYC).", "HSE06 relaxation, in the main cell, 41 runs: 7 to 28 s each on one H100.", "r²SCAN relaxation, in the large cell: 94 s on 32 vCPUs (AMD EPYC).", "r²SCAN relaxation, in the large cell, 6 runs: 7 to 14 s each on one H100.", "PBE0 relaxation, in the main cell, 7 runs: 6 to 13 s each on one H100.", "PBE0 band edges, in the primitive cell (12 atoms): 15 s on 32 vCPUs (AMD EPYC)."]}